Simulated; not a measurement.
{"formula": "BiCmS3", "space_group": "Pnma", "property": "Bader charges", "method": {"name": "r²SCAN, with Bader's analysis of the density", "program": "our DFT code", "known_error": "In our tests on over 100 crystals, our DFT code's and VASP's mean charges of an element differed by 0.01 e in the median, and by about 0.3 e at most, in perchlorates, where our DFT code's match a calculation with all the electrons."}, "notes": ["Sites are numbered by element in the order of the structure's list, and are given only where an element's atoms differ by 0.05 e or more.", "A Bader charge is not an oxidation state: in a salt it's usually smaller, and in an alloy it also counts how the atoms share the space.", "Our own script averages the atoms' charges, and gives any maximum of the density on a bond between two like atoms of a non-metal or metalloid to those atoms.", "The values leave out spin–orbit coupling.", "The remaining notes are on the crystal's structure and ground state.", "Nearly all the compounds of Cm from which the hull is built are copies of like elements' compounds, so a missing competing phase is likelier than usual.", "Without spin–orbit coupling, the gap in r²SCAN of a compound of Pb, Bi or Po can be far wider than the real one, as it is in PbTe and Bi₂Te₃.", "With spin–orbit coupling a gap in r²SCAN is usually too narrow, so it needn't be nearer the real one than the gap without.", "r²SCAN can choose the wrong magnetic order, or give one to a crystal that really has none."], "caution": "The crystal's structure or ground state is in some doubt; see the notes after the results.", "structure": {"cell": {"a": 11.009, "b": 4.05, "c": 10.912}, "sites": [["Bi", "4c", 0.1711, 0.25, 0.0338], ["Cm", "4c", 0.0099, 0.25, 0.6719], ["S", "4c", 0.1141, 0.25, 0.4381], ["S", "4c", 0.2773, 0.25, 0.6941], ["S", "4c", 0.4529, 0.25, 0.365]], "relaxed_in": "r²SCAN", "starting_structure": "a guess, made by putting other elements into another crystal's structure, with its cell estimated from like compounds, by learned potentials and a fit to DFT's volumes"}, "values": {"mean_charges_e": {"Bi": 1.38, "Cm": 1.84, "S": -1.07}, "charges_of_unlike_sites_e": {"S1": -1.17, "S2": -0.99, "S3": -1.06}, "mean_basin_volumes_Å3": {"Bi": 22.6, "Cm": 19.5, "S": 26.5}}, "ground_state": {"method": "r²SCAN", "program": "our DFT code", "energy_above_hull_meV_per_atom": 8, "magnetic_order": "antiferromagnetic"}, "notes_on_the_results": {"notes": ["The remaining notes are on the crystal's structure and ground state.", "The ground state's band edges weren't searched for again with spin–orbit coupling, so its gap with that may be too wide."]}, "run_times": {"this_property": ["Our DFT code, r²SCAN single point with Bader charges (40 atoms, 48 k-points, spin-polarised): 2.2 min on 16 vCPUs (Intel Xeon)."]}}